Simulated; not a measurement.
{"formula": "HoAgSe2", "space_group": "P2_12_12_1", "property": "effective masses", "method": {"name": "r²SCAN without spin–orbit coupling or phonons, as the bare bands' conductivity masses, averaged over each edge's carriers at 300 K", "program": "Our DFT code and BoltzTraP2 26.3.1", "known_error": "We have no test with 4f electrons in the core, and in our tests against HSE06 with spin–orbit coupling, r²SCAN's mean masses were 8% off for the electrons of 12 semiconductors and 13% off for the holes of nine, which were mostly too light."}, "notes": ["A carrier's mass is the harmonic mean over directions.", "The distance to the next band is the least at one k-point, among the states within 0.1 eV of the edge.", "Real 4f levels, which are left out, can lie within the gap, and then take the place of a band edge.", "The remaining notes are on the crystal's structure and ground state.", "A real form can lie above another if it is made at high pressure or temperature. DFT can also misrank two forms, as r²SCAN puts rutile above anatase, and hcp Co above bcc.", "Ho is calculated as trivalent, with its 4f electrons held in the core, so their moment and levels are left out. Its PAW file is pslibrary's, regenerated with an added f projector that was set by agreement with VASP.", "r²SCAN puts Cu's and Ag's filled d levels too high, so such a compound's gap is typically 0.6 to 1.1 eV too narrow, and can close."], "structure": {"cell": {"a": 4.21, "b": 6.806, "c": 13.708}, "sites": [["Ag", "4a", 0.0084, 0.2068, 0.1254], ["Ho", "4a", 0.2267, 0.7071, 0.1279], ["Se", "4a", 0.2272, 0.5879, 0.774], ["Se", "4a", 0.2324, 0.9886, 0.9735]], "relaxed_in": "r²SCAN", "starting_structure": "a calculated one from the Materials Project"}, "values": {"electron_mass_mₑ": 0.88, "electron_masses_by_direction_mₑ": {"along a": 0.42, "along b": 1.5, "along c": 2.6}, "electron_density_of_states_mass_mₑ": 1.6, "effective_density_of_conduction_states_at_300_K_per_cm3": 4.9e+19, "conduction_bottom_at": "Γ", "distance_to_the_next_conduction_band_eV": 0.0, "hole_mass_mₑ": 0.6, "hole_masses_by_direction_mₑ": {"along b": 0.46, "along c": 0.6, "along a": 0.87}, "hole_density_of_states_mass_mₑ": 0.6, "effective_density_of_valence_states_at_300_K_per_cm3": 1.2e+19, "valence_top_at": "Γ", "distance_to_the_next_valence_band_eV": 0.26}, "ground_state": {"method": "r²SCAN", "program": "our DFT code", "energy_above_hull_meV_per_atom": 8, "magnetic_order_without_4f_moments": "none"}, "notes_on_the_results": {"notes": ["The remaining notes are on the crystal's structure and ground state.", "The crystal lies 8 meV per atom above another structure of this formula, one built by analogy with a form of HoAgTe₂, in space group P-42_1m."]}, "run_times": {"this_property": ["Our DFT code, r²SCAN single point with band energies, 6 runs (16 atoms, 24 k-points): from 18 s (bands at 36 k-points) to 1.8 min (bands at 320 k-points) on 16 vCPUs (AMD EPYC), summing to 6.3 min.", "Our DFT code, r²SCAN single point with band energies (16 atoms, 24 k-points, bands at 1 k-point): 28 s on 4 vCPUs (AMD EPYC).", "BoltzTraP2, band interpolation and Boltzmann transport (16 atoms, 8 bands, 457 irreducible k-points): 20 s on 4 vCPUs (AMD EPYC).", "Together these used 1.7 vCPU-hours."]}}